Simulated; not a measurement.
{"formula": "Cs6K3AlSb4", "space_group": "P6_3/mmc", "property": "surface energy and band edges", "of": {"face": "(0 0 0 1)", "terminations": ["K3AlSb3, with 3 Cs at 2.38 Å beneath it as cut", "3 Cs, with Sb at 0.49 Å beneath it as cut"]}, "method": {"name": "r²SCAN+rVV10 on a slab", "program": "dft"}, "notes": ["The slab's two sides differ, so its energy and stress are their means, and any pair of numbers is in the order of the terminations.", "The slab is bare and stoichiometric. A learned potential (PET-OMat) chose its cut.", "The values leave out spin–orbit coupling.", "The remaining notes are on the crystal's structure and ground state.", "Without spin–orbit coupling, a narrow gap in r²SCAN+rVV10 of a compound of Sb, Te, Hg or Tl can be too wide as well as too narrow."], "caution": "Some of these results are doubtful; see the notes after them.", "structure": {"cell": {"a": 10.948, "c": 11.463}, "sites": [["Cs", "12k", 0.2094, 0.4188, 0.5426], ["K", "6h", 0.1193, 0.2386, 0.25], ["Al", "2c", "1/3", "2/3", 0.25], ["Sb", "2a", 0, 0, 0], ["Sb", "6h", 0.4731, 0.9462, 0.25]], "relaxed_in": "r²SCAN+rVV10", "starting_structure": "a measured one from the Crystallography Open Database", "slab": {"atoms": 56, "thickness_A": 22.9, "surface_cell": {"a": 10.95, "b": 10.95, "gamma": 120.0}}}, "values": {"mean_surface_energy_J_per_m2": null, "ionisation_energy_eV": null, "electron_affinity_eV": null}, "ground_state": {"method": "r²SCAN+rVV10", "program": "dft", "energy_above_hull_meV_per_atom": 0, "magnetic_order": "none"}, "notes_on_the_results": {"notes": ["As cut, the slab has an electric field inside, from a polar cut or from charge that passes between its sides, and it wasn't relaxed. Another termination of this face needn't have one. Such a field tilts a slab's levels, and makes its energy depend on its thickness. So its figures are unreliable, and none is given as a value.", "The cut breaks 11.6 Cs–Sb (4.00 to 4.19 Å) and 2.9 K–Sb (3.65 Å) bonds per nm², besides 8.7 Cs–K (3.76 to 4.19 Å), 2.9 Cs–Al (4.10 Å) and 2.9 Cs–Cs (4.75 Å) contacts, for the two new faces together."], "on_the_method": {"known_error": "None applies, since it gives no value."}}, "run_times": {"this_property": ["The learned potential PET-OMat, first guess at the structure, which DFT may not use (28 atoms): 8 s on 4 vCPUs (Intel Xeon).", "The learned potential PET-OMat, screening and relaxations of candidate slabs, 4 runs: from 2.0 min (at most 128 atoms, 1 face) to 7.5 min (at most 128 atoms, 12 faces) on 16 vCPUs, summing to 18 min.", "r²SCAN+rVV10 single point, 16 runs: from 19 s (56 atoms, 12 k-points) to 5.8 min (112 atoms, 15 k-points, cell with vacuum) on 16 vCPUs, summing to 38 min.", "r²SCAN+rVV10 single point, 5 runs: from 45 s (28 atoms, 12 k-points) to 95 s (56 atoms, 20 k-points) on 4 vCPUs, summing to 5.6 min.", "r²SCAN+rVV10 single point (140 atoms, 15 k-points, cell with vacuum): 16 min on 32 vCPUs (Intel Xeon).", "r²SCAN+rVV10 single point, 2 runs: 6 s (84 atoms, 6 k-points, cell with vacuum) and 6 s (28 atoms, 210 k-points) on one H100 GPU.", "r²SCAN+rVV10 relaxation in a fixed cell, 4 runs (cell with vacuum): from 42 s (56 atoms, 2 k-points, 6 steps) to 9.8 min (112 atoms, 6 k-points, 12 steps) on 16 vCPUs, summing to 19 min.", "r²SCAN+rVV10 relaxation in a fixed cell (112 atoms, 2 k-points, cell with vacuum, 6 steps): 9 s on one H100 GPU.", "r²SCAN+rVV10 relaxation in a fixed cell (168 atoms, 4 k-points, cell with vacuum, 5 steps): 5.1 min on 32 vCPUs (Intel Xeon).", "r²SCAN+rVV10 single point with band energies, 4 runs: from 10 s (28 atoms, 3×3×3 k-mesh, bands at 1 k-point) to 14 min (168 atoms, 4 k-points, bands at 10 k-points, cell with vacuum) on 16 vCPUs, summing to 36 min.", "r²SCAN+rVV10 single point with band energies (28 atoms, 2×2×2 k-mesh, bands at 1 k-point): 39 s on 4 vCPUs (Intel Xeon).", "HSE06 single point (28 atoms, 2×2×2 k-mesh): 20 s on 32 vCPUs (AMD EPYC).", "HSE06 single point, 3 runs (2 k-points, cell with vacuum): from 3.6 min (56 atoms) to 23 min (112 atoms) on 16 vCPUs (Intel Xeon), summing to 41 min.", "Together these used 52 vCPU-hours and 22 s of an H100.", "These runs were for 5 cuts of its faces together."]}}